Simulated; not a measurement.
{"formula": "NaPr(SeO4)2", "space_group": "P-1", "property": "electric field gradients and quadrupole couplings", "method": {"name": "r²SCAN", "program": "our DFT code", "known_error": "In our tests on 74 crystals, 83 quadrupole couplings of various elements lay typically 10% from the measured ones, and within 25% four times in five, though small ones can be far off."}, "notes": ["The gradients are for atoms at rest. Vzz is the tensor's principal value of largest size. A coupling is the size of eQVzz/h, for the isotope's tabulated quadrupole moment Q (Stone, IAEA, INDC(NDS)-0833, 2021). A site's number counts its element's sites in the structure's order.", "Any hyperfine field from the 4f moments of Pr is left out.", "The remaining notes are on the crystal's structure and ground state.", "Pr is calculated as trivalent, with its 4f electrons held in the core, so their moment and levels are left out. Its PAW file is pslibrary's, regenerated with an added f projector that was set by agreement with VASP.", "Pr's filled 4f level can really lie above the anions' bands, and narrow the gap greatly.", "The gap in r²SCAN is usually too narrow, unless a real 4f level lies inside it."], "caution": "Some of these results are doubtful; see the notes after them.", "structure": {"cell": {"a": 6.611, "b": 7.158, "c": 7.382, "alpha": 80.85, "beta": 82.91, "gamma": 89.58}, "sites": [["Na", "2i", 0.0723, 0.1915, 0.2171], ["Pr", "2i", 0.3566, 0.694, 0.3009], ["Se", "2i", 0.1339, 0.3146, 0.7162], ["Se", "2i", 0.4274, 0.7856, 0.7883], ["O", "2i", 0.0058, 0.8534, 0.3381], ["O", "2i", 0.0327, 0.5161, 0.2613], ["O", "2i", 0.2575, 0.2443, 0.8932], ["O", "2i", 0.2725, 0.7972, 0.9784], ["O", "2i", 0.2859, 0.7865, 0.6201], ["O", "2i", 0.3213, 0.3871, 0.5481], ["O", "2i", 0.4096, 0.0356, 0.2593], ["O", "2i", 0.4358, 0.4052, 0.1812]], "relaxed_in": "r²SCAN", "starting_structure": "a calculated one from the Materials Project"}, "values": {"sites": {"Na": {"Vzz_1e21_V_per_m2": 0.95, "asymmetry": 0.27, "Vzz_axis": "at 73° to its shortest bond (to O)", "isotope": "23Na", "quadrupole_coupling_size_MHz": 2.4, "highest_NQR_line_MHz": 1.22}, "Pr": {"Vzz_1e21_V_per_m2": null}, "Se1": {"Vzz_1e21_V_per_m2": 3.55, "asymmetry": 0.95}, "Se2": {"Vzz_1e21_V_per_m2": -1.31, "asymmetry": 0.97}, "O1": {"Vzz_1e21_V_per_m2": 16.7, "asymmetry": 0.03, "isotope": "17O", "quadrupole_coupling_size_MHz": 10.3, "highest_NQR_line_MHz": 3.1}, "O2": {"Vzz_1e21_V_per_m2": 16.8, "asymmetry": 0.04, "isotope": "17O", "quadrupole_coupling_size_MHz": 10.4, "highest_NQR_line_MHz": 3.12}, "O3": {"Vzz_1e21_V_per_m2": 17.2, "asymmetry": 0.14, "isotope": "17O", "quadrupole_coupling_size_MHz": 10.7, "highest_NQR_line_MHz": 3.19}, "O4": {"Vzz_1e21_V_per_m2": 17.2, "asymmetry": 0.17, "isotope": "17O", "quadrupole_coupling_size_MHz": 10.7, "highest_NQR_line_MHz": 3.18}, "O5": {"Vzz_1e21_V_per_m2": 17.4, "asymmetry": 0.12, "isotope": "17O", "quadrupole_coupling_size_MHz": 10.8, "highest_NQR_line_MHz": 3.22}, "O6": {"Vzz_1e21_V_per_m2": 16.0, "asymmetry": 0.15, "isotope": "17O", "quadrupole_coupling_size_MHz": 9.92, "highest_NQR_line_MHz": 2.96}, "O7": {"Vzz_1e21_V_per_m2": 17.0, "asymmetry": 0.1, "isotope": "17O", "quadrupole_coupling_size_MHz": 10.5, "highest_NQR_line_MHz": 3.16}, "O8": {"Vzz_1e21_V_per_m2": 17.4, "asymmetry": 0.14, "isotope": "17O", "quadrupole_coupling_size_MHz": 10.7, "highest_NQR_line_MHz": 3.21}}}, "ground_state": {"method": "r²SCAN", "program": "our DFT code", "energy_above_hull_meV_per_atom": 0, "magnetic_order_without_4f_moments": "none"}, "notes_on_the_results": {"notes": ["In 10²¹ V/m², Vzz comes out as +10.7 (asymmetry 0.74) at Pr. That isn't given as a value, since the 4f electrons are frozen as a round shell, which leaves out their own gradient.", "Where the asymmetry is near 1, Vzz's sign and axis say little."]}, "run_times": {"this_property": ["Our DFT code, r²SCAN single point with electric field gradients (24 atoms, 120 k-points): 14 s on 16 vCPUs (AMD EPYC)."]}}